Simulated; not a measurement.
{"formula": "RbKHg2As2", "space_group": "P-3m1", "property": "lattice thermal conductivity", "of": {"temperature_K": 300}, "method": {"name": "the phonons' Boltzmann equation with three-phonon, four-phonon and isotope scattering but none by electrons, and wave-like tunnelling between branches, on forces from r²SCAN+rVV10", "program": "The DFT code, phono3py 4.13 and FourPhonon 1.3, with our own scripts for the force constants", "known_error": "In our test of r²SCAN near 300 K on 44 crystals that are bonded in three dimensions, it lay typically 13% above single crystals' measured values and 50% above polycrystals', and one in ten was off by a factor of 2. None of those was a metal or a magnet, or held hydrogen."}, "notes": ["Rb and K are ordered here on sites with like surroundings, over which a real sample may mix them at random. The conductivity is the ordered model's. Scattering by disorder is left out, so the disordered alloy's may be several times lower, above all where it mixes unlike masses.", "The conductivity is a mean over directions, for the perfect lattice as it is at 0 K, whether or not that survives to this temperature.", "The force constants were fitted to the forces in 124 randomly displaced supercells, without the long-range forces of Born charges, which need a gap.", "The strongest bonds set the cubic forces' share, which says little of a loosely held atom.", "The carriers' medians are weighted by the heat that each mode carries, and that of the free path needn't be the product of the other two. These medians follow whichever modes still carry the heat, so more scattering can raise them.", "The carriers' speed along a direction is only its part that way, and the figures that name no direction are of the mean.", "Branches are counted from the lowest at each wavevector.", "The phonons' mesh has 2,023 wavevectors, and a listed mode's share of the heat is that of all its equivalent wavevectors together. The modes nearest Γ also stand for the longer waves that the mesh misses, so their shares, and those of the lowest frequencies, depend on the mesh. The four-phonon rates are sampled at random, so the lifetime and share of a mode that is scattered mostly that way can be far off.", "Tunnelling between branches is in the conductivity, and is left out of the shares of the heat and of the medians.", "The heat capacity and the diffusivity too are the vibrations' alone.", "The supercells' electrons are smeared by 0.2 eV, which weakens any anomaly that comes from the Fermi surface.", "Wavevectors q are in the reciprocal axes of the conventional cell.", "The values leave out spin–orbit coupling."], "caution": "The crystal's structure or ground state is in some doubt; see the notes after the results.", "structure": {"cell": {"a": 4.55, "c": 10.084}, "sites": [["Rb", "1a", 0, 0, 0], ["K", "1b", 0, 0, 0.5], ["Hg", "2d", "1/3", "2/3", 0.2624], ["As", "2d", "1/3", "2/3", 0.7424]], "relaxed_in": "r²SCAN+rVV10", "starting_structure": "a calculated one from the Open Quantum Materials Database"}, "values": {"conductivity_W_per_m_K": 1.3, "conductivity_by_axis_W_per_m_K": {"a": 1.7, "b": 1.7, "c": 0.59}, "isotopically_pure_conductivity_W_per_m_K": 1.3, "conductivity_in_100_nm_grains_W_per_m_K": 0.99, "conductivity_by_axis_within_one_100_nm_grain_W_per_m_K": {"a": 1.3, "b": 1.3, "c": 0.4}, "frequency_below_which_heat_is_carried_in_100_nm_grains_cm-1": {"50%": 43, "90%": 173}, "percent_of_heat_by_the_lowest_three_branches_in_100_nm_grains": 42, "lattice_thermal_diffusivity_mm2_per_s": 0.99, "isochoric_heat_capacity_MJ_per_m3_K": 1.34, "heat_carriers": {"median_free_path_nm": 17, "median_speed_km_per_s": 1.6, "median_lifetime_ps": 8.4, "percent_of_heat_capacity_that_carries_half_the_heat": 1.3}, "heat_carriers_along_the_best_direction": {"median_speed_km_per_s": 1.4, "median_lifetime_ps": 7.9, "percent_of_heat_capacity_that_carries_half_the_heat": 0.83}, "heat_carriers_along_the_worst_direction": {"median_speed_km_per_s": 1.0, "median_lifetime_ps": 17, "percent_of_heat_capacity_that_carries_half_the_heat": 0.26}, "frequency_below_which_heat_is_carried_cm-1": {"50%": 36, "90%": 118}, "percent_of_heat_by_frequency_cm-1": {"0 to 20": 27, "20 to 40": 30, "40 to 60": 18, "60 to 80": 10, "80 to 100": 3, "100 to 120": 2, "120 to 140": 0, "140 to 160": 0, "160 to 180": 5, "over 180": 5}, "percent_of_heat_by_branch": {"1": 12, "2": 17, "3": 26, "4": 6, "5": 9, "6": 6, "7 to 18": 25}, "modes_that_carry_the_most_heat": [{"branch": 3, "at": "q = (1/17, 0, 0)", "equivalent_wavevectors": 6, "frequency_cm-1": 19, "speed_km_per_s": 3.8, "lifetime_ps": 62, "percent_of_heat": 8.5}, {"branch": 2, "at": "q = (1/17, 0, 0)", "equivalent_wavevectors": 6, "frequency_cm-1": 10, "speed_km_per_s": 1.8, "lifetime_ps": 120, "percent_of_heat": 3.8}, {"branch": 3, "at": "q = (0, 1/17, 1/7)", "equivalent_wavevectors": 6, "frequency_cm-1": 21, "speed_km_per_s": 3.4, "lifetime_ps": 30, "percent_of_heat": 2.9}, {"branch": 3, "at": "q = (1/17, 0, 1/7)", "equivalent_wavevectors": 6, "frequency_cm-1": 22, "speed_km_per_s": 3.5, "lifetime_ps": 27, "percent_of_heat": 2.7}, {"branch": 3, "at": "q = (0, 0, 1/7)", "equivalent_wavevectors": 2, "frequency_cm-1": 10, "speed_km_per_s": 2.1, "lifetime_ps": 160, "percent_of_heat": 2.5}, {"branch": 3, "at": "q = (1/17, 1/17, 1/7)", "equivalent_wavevectors": 12, "frequency_cm-1": 33, "speed_km_per_s": 3.1, "lifetime_ps": 13, "percent_of_heat": 1.7}, {"branch": 3, "at": "q = (1/17, 1/17, 0)", "equivalent_wavevectors": 6, "frequency_cm-1": 32, "speed_km_per_s": 3.4, "lifetime_ps": 20, "percent_of_heat": 1.6}, {"branch": 1, "at": "q = (1/17, 0, 1/7)", "equivalent_wavevectors": 6, "frequency_cm-1": 11, "speed_km_per_s": 1.6, "lifetime_ps": 61, "percent_of_heat": 1.3}], "heat_capacity_weighted_anharmonic_linewidth_percent_of_frequency": 3.3, "cubic_forces_at_classical_thermal_displacements_percent_of_harmonic": 28, "four_phonon_percent_of_heat_carrying_phonons_scattering": 26, "tunnelling_percent_of_conductivity": 4}, "ground_state": {"method": "r²SCAN+rVV10", "program": "dft", "energy_above_hull_meV_per_atom": 0, "magnetic_order": "none"}, "notes_on_the_results": {"notes": ["In r²SCAN+rVV10 the crystal has no gap, or one of under 0.1 eV. Heat that electrons carry, which is most of a good metal's, is left out, and so is their scattering of phonons. In our test, InAs, InSb and black phosphorus, whose calculated gaps are under 0.1 eV, came within 13% of their measured conductivities. Cu, TiC and θ-TaN came within 15% of the lattice's part in published calculations that have that scattering, but W was 4 times as high. Al was about 2 to 3.5 times as high as published even without it. TiN, HfN, TaC and NbC, which were checked for their high values, were 4 to 9 times as high as published lattice parts.", "The conductivity would be 50% higher without four-phonon scattering, and 1% lower in the relaxation-time approximation.", "Our own correction for the longest sound waves, which phono3py's mesh samples poorly, gives 11% of the conductivity.", "The grains' walls are taken to scatter every phonon. The conductivity in grains includes 0.06 W/(m K) of tunnelling, which was calculated again with the walls' scattering added to the modes' widths. The values by axis within one grain include tunnelling.", "Tunnelling isn't calculated again for the mean values without four-phonon scattering and with one isotope of each element, but is held at 0.06 W/(m K).", "By the fitted force constants, the lowest optical mode at Γ is 35 cm⁻¹, moving the atoms mostly perpendicular to c, with 77% of its kinetic energy on Hg and 23% on As; and the lowest mode of the waves that double the cell, at A, is 23 cm⁻¹, moving the atoms mostly perpendicular to c, with 69% of its kinetic energy on Hg and 23% on As. Under 40 cm⁻¹ the fit can be off by tens of cm⁻¹, and can hide a weak instability. A mode can be low because its atoms are heavy, so these shares needn't show which atom is held most loosely.", "A separate calculation of its harmonic spectrum, by frozen waves, found no imaginary mode at its own wavevectors.", "The remaining notes are on the crystal's structure and ground state.", "The ground state's bands, in r²SCAN+rVV10, touch or overlap only slightly, and that functional can close a real gap."]}, "run_times": {"this_property": ["Drawing of randomly displaced supercells: 1 s on 4 vCPUs (AMD EPYC).", "r²SCAN+rVV10 single point, 128 runs: from 7 s (18 atoms, 36 k-points) to 1.7 min (30 atoms, 64 k-points) on 16 vCPUs, summing to 75 min.", "phono3py and FourPhonon, phonon Boltzmann transport with three-phonon scattering and randomly sampled four-phonon processes, after a fit of force constants to given forces (6 atoms, 2,023 three-phonon q-points): 2.6 min on 16 vCPUs (AMD EPYC).", "Together these used 21 vCPU-hours."]}}